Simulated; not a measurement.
{"formula": "Sc5Pd4Ag", "space_group": "P4/mmm", "property": "vacancy", "of": {"defect": "Pd vacancy", "site": ["Pd", "2h", 0.5, 0.5, 0.0979], "charge": 0}, "method": {"name": "r²SCAN supercell, relaxed in a fixed cell", "program": "dft", "known_error": "In 25 pure metals the vacancy's energy was 0.3 eV from the measured one on average and up to 1.1 eV off; no alloy or metallic compound was checked, and of magnetic compounds only two oxides, whose O vacancies were 0.3 and 0.9 eV too high."}, "notes": ["It is in a supercell of 80 atoms that repeats every 9.4 Å.", "In the compound the chemical potential of Pd is at most its element's, and wherever it is lower, the vacancy costs less by as much.", "An element's sites are numbered in the order in which the structure lists them."], "values": {"formation_energy_with_its_atom_put_in_its_element_eV": 2.18, "the_same_with_no_atom_moved_eV": 2.23, "element_as": "fcc Pd (space group Fm-3m, ferromagnetic in r²SCAN, unlike the real metal; the moments lower that metal by about 10 meV per Pd atom)", "change_of_net_moment_muB": 0.0}, "structure": {"cell": {"a": 3.32, "c": 16.569}, "sites": [["Sc", "1a", 0, 0, 0], ["Sc", "2g", 0, 0, 0.1962], ["Sc", "2g", 0, 0, 0.392], ["Pd", "2h", 0.5, 0.5, 0.0979], ["Pd", "2h", 0.5, 0.5, 0.2949], ["Ag", "1d", 0.5, 0.5, 0.5]], "relaxed_in": "r²SCAN", "starting_structure": "a calculated one from the Alexandria database"}, "ground_state": {"method": "r²SCAN", "program": "dft", "energy_above_hull_meV_per_atom": 1, "magnetic_order": "none"}, "notes_on_the_results": {"notes": ["Of the sites that DFT relaxed, the cheapest is Pd1.", "Relaxing moves the nearest atoms: 8 Sc by 0.03 Å inwards; 6 Pd by 0.03 Å outwards.", "A learned potential (PET-OMat) gave DFT its first guesses, and found no other low minimum by pushing the atoms around this vacancy. Also relaxed: Pd2, 0.07 eV higher (its largest move is Sc's 0.04 Å)."]}, "run_times": {"this_property": ["The learned potential PET-OMat, relaxations of a supercell with a vacancy (79 atoms, 2 defect positions): 39 s on 16 vCPUs (AMD EPYC).", "r²SCAN relaxation in a fixed cell, 3 runs (18 k-points): from 60 s (79 atoms, 3 steps) to 84 s (79 atoms, 4 steps) on 16 vCPUs (AMD EPYC), summing to 3.6 min.", "r²SCAN single point, 8 runs (79 atoms): from 48 s (18 k-points) to 3.4 min (100 k-points) on 16 vCPUs (AMD EPYC), summing to 18 min.", "r²SCAN single point, 2 runs (10 atoms): 9 s (144 k-points) and 23 s (800 k-points) on 4 vCPUs (AMD EPYC).", "Together these used 6.0 vCPU-hours.", "Its runs, timed or not, include those on the perfect crystal, but not any shared ones behind its element's energy."]}}